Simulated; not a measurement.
{"material": "amorphous C₆₃H₂₂Si₈N₇ at 1.987 g/cm³", "family": "covalent amorphous films", "design": {"base": "C", "second": "H", "second_percent": 22, "third": "N", "third_percent": 7, "fourth": "Si", "fourth_percent": 8, "packing": 69}, "nominal_atomic_percent": {"C": 63.0, "H": 22.0, "N": 7.0, "Si": 8.0}, "method": "One cell of this glass, which learned potentials quenched from the melt and DFT then relaxed. One cell's values scatter about the glass's. Springs hindered gas molecules from forming while it was hot, and where there is Si they also hinder any O from bonding to C or H. The density is an input. So fast a quench leaves far more dangling bonds than a real film has, and the composition may really crystallise or unmix. VASP then calculated the cells in r²SCAN+rVV10 at one k-point, without spin. A learned potential proposes how the ions follow a strain or a field, and directions in which it slides are pinned. That can leave one cell's modulus a fifth too high. The moduli are Voigt's averages, an upper bound. Neighbours are counted within 0.4 Å of the sum of their covalent radii but not across four-membered rings, and their means are over the atoms other than hydrogen. The mean bond length averages each kind of bond's median, and leaves out bonds to hydrogen. The formation energy is from the elements' crystals and molecules, with no correction. The electrons' responses are plain r²SCAN's. The spectrum is of independent electrons on a finer mesh, with the empty bands raised by HSE06's shift. The index is at 633 nm, from ε∞ in a finite field, with that spectrum's dispersion.", "check_against_measurements": {"summary": "Against measurements on deposited films, at their measured densities, this method's mean error, and its root-mean-square error in a change, were: Young's modulus 15% high and 31% (9 cases, and 4 with no value); index 31% high and 76% (10 cases, and 7 with no value); dielectric constant κ 4% low and 23% (13 cases, and 1 with no value). Over amorphous materials of all sorts, they were 1% high and 2% for 50 bond lengths, and 1% high and 13% for 53 coordination numbers. The index did no better than predicting no change. No formation energy or thermal conductivity was compared.", "properties": {"Young's modulus": {"bar": "missed, with an error in a change of 31%, against a bar of 22% and 143% for predicting no change", "least_change_taken_as_resolved": "37%"}, "dielectric constant κ": {"bar": "missed, with an error in a change of 23%, against a bar of 15% and 40% for predicting no change", "least_change_taken_as_resolved": "27%"}, "mean bond length": {"bar": "missed, with an error in a change of 2.7% among films, against a bar of 2% and 22% for predicting no change", "least_change_taken_as_resolved": "4%"}, "mean coordination number": {"bar": "missed, with an error in a change of 13% (15% among films), against a bar of 10% and 69% for predicting no change", "least_change_taken_as_resolved": "17%"}}, "failed": {"refractive index": "an error in a change of 76%, against a bar of 3.5% and 18% for predicting no change"}}, "atoms_in_the_cell": {"C": 74, "H": 26, "N": 8, "Si": 10}, "density_g_per_cm3": 1.987, "youngs_modulus_gpa": 142.013, "mean_coordination": 3.217, "mean_bond_length_angstrom": 1.548, "formation_energy_ev_per_atom": 0.144, "pressure_gpa": -3.178, "bulk_modulus_gpa": 84.567, "shear_modulus_gpa": 58.196, "hse06_gap_between_levels_at_gamma_ev": 0.477, "failures": ["It gave no response to a field. Its gap in r²SCAN is under 0.25 eV, which is too narrow for a finite field."], "structure_from_the_learned_potential": {"cubic_cell_side_angstrom": 10.301, "positions_angstrom": {"C": [[0.288, 2.553, 2.368], [4.319, 10.213, 5.712], [7.444, 1.357, 0.229], [3.275, 3.902, 10.05], [8.308, 1.666, 3.767], [5.609, 8.824, 4.194], [6.873, 9.549, 1.097], [5.989, 1.465, 0.615], [6.813, 0.88, 6.767], [3.037, 6.863, 9.015], [4.737, 10.125, 2.144], [3.143, 0.202, 7.843], [5.58, 9.782, 5.247], [6.422, 7.626, 4.351], [8.429, 3.02, 3.667], [0.935, 4.039, 0.495], [2.362, 0.77, 1.676], [7.824, 10.274, 0.272], [9.7, 1.759, 9.819], [5.818, 0.231, 1.403], [0.188, 1.2, 2.752], [9.227, 8.386, 9.746], [1.934, 6.004, 9.593], [1.22, 0.272, 2.316], [1.598, 6.791, 2.238], [0.245, 7.939, 9.47], [8.665, 6.227, 9.146], [5.057, 8.967, 2.964], [3.138, 8.589, 1.356], [3.542, 2.687, 0.439], [6.896, 6.764, 7.813], [1.952, 8.211, 1.977], [5.35, 7.822, 2.048], [9.329, 0.776, 3.388], [9.902, 7.897, 5.658], [7.608, 7.844, 5.02], [4.266, 7.699, 1.07], [1.282, 8.851, 9.146], [7.988, 1.528, 7.102], [1.229, 2.93, 1.379], [1.376, 1.969, 7.559], [6.712, 8.192, 1.417], [1.866, 0.737, 8.165], [10.006, 0.415, 9.565], [5.035, 2.403, 0.193], [2.587, 8.326, 8.862], [6.67, 7.605, 8.979], [0.974, 10.237, 8.971], [8.132, 6.066, 7.894], [0.115, 2.184, 7.111], [9.853, 5.665, 9.722], [7.859, 9.08, 5.693], [9.905, 10.284, 6.421], [0.991, 7.521, 5.804], [8.044, 7.384, 9.842], [9.897, 4.472, 0.111], [5.424, 1.427, 7.196], [2.065, 4.65, 10.101], [7.681, 7.082, 1.008], [1.076, 9.19, 2.471], [9.017, 9.769, 9.97], [9.705, 3.553, 3.076], [6.8, 10.011, 5.927], [0.641, 6.542, 9.586], [1.566, 6.316, 5.454], [9.259, 9.107, 6.033], [4.225, 0.63, 6.877], [9.376, 1.182, 6.855], [2.432, 2.106, 1.209], [8.464, 3.834, 0.176], [3.443, 10.094, 1.331], [3.476, 9.208, 8.286], [8.864, 7.015, 5.081], [8.491, 2.292, 0.025]], "H": [[9.163, 10.027, 3.566], [1.443, 6.659, 3.306], [9.615, 4.546, 5.988], [3.749, 0.044, 0.31], [0.679, 10.266, 6.32], [0.039, 3.932, 3.9], [0.673, 6.513, 1.732], [3.449, 9.725, 5.282], [9.123, 6.555, 4.114], [8.073, 4.125, 9.492], [4.549, 7.454, 6.205], [2.387, 6.115, 1.93], [1.636, 8.287, 6.228], [9.54, 4.446, 2.47], [5.466, 1.7, 8.248], [10.169, 3.203, 6.855], [0.204, 8.818, 2.995], [4.461, 8.842, 8.024], [0.867, 5.574, 5.067], [8.589, 7.172, 1.619], [7.394, 1.246, 4.163], [6.481, 8.664, 8.781], [2.071, 2.79, 7.447], [3.214, 6.512, 7.993], [0.164, 2.458, 9.559], [7.867, 2.471, 7.63]], "N": [[5.371, 4.195, 7.691], [7.018, 4.994, 5.622], [4.43, 6.466, 6.393], [5.576, 3.054, 4.662], [3.431, 3.889, 5.669], [6.631, 5.029, 2.755], [4.176, 5.541, 3.858], [5.711, 5.327, 10.285]], "Si": [[5.87, 5.645, 6.831], [7.089, 5.196, 1.072], [5.015, 4.003, 9.421], [4.855, 6.85, 9.902], [6.929, 4.004, 4.171], [5.589, 6.333, 3.288], [4.913, 3.155, 6.312], [3.313, 5.628, 5.394], [8.547, 5.517, 6.188], [4.046, 3.7, 3.939]]}}, "structure_relaxed_by_dft": {"cubic_cell_side_angstrom": 10.301, "positions_angstrom": {"C": [[0.257, 2.533, 2.33], [4.286, 10.265, 5.689], [7.454, 1.357, 0.293], [3.279, 3.885, 10.06], [8.265, 1.63, 3.729], [5.571, 8.792, 4.255], [6.914, 9.539, 1.159], [5.988, 1.44, 0.644], [6.807, 0.904, 6.776], [3.054, 6.862, 9.027], [4.736, 10.139, 2.184], [3.127, 0.225, 7.846], [5.558, 9.785, 5.274], [6.386, 7.598, 4.397], [8.397, 2.986, 3.671], [0.935, 4.059, 0.506], [2.332, 0.754, 1.614], [7.854, 10.271, 0.339], [9.684, 1.767, 9.825], [5.832, 0.212, 1.448], [0.155, 1.162, 2.702], [9.24, 8.385, 9.759], [1.948, 5.996, 9.595], [1.169, 0.23, 2.232], [1.644, 6.769, 2.2], [0.255, 7.944, 9.481], [8.685, 6.236, 9.12], [5.055, 8.946, 3.003], [3.18, 8.595, 1.351], [3.536, 2.671, 0.436], [6.921, 6.773, 7.803], [1.986, 8.193, 1.913], [5.398, 7.84, 2.095], [9.296, 0.742, 3.34], [9.906, 7.941, 5.615], [7.601, 7.841, 5.014], [4.341, 7.723, 1.086], [1.297, 8.864, 9.157], [7.974, 1.566, 7.108], [1.201, 2.921, 1.37], [1.365, 2.001, 7.578], [6.768, 8.187, 1.468], [1.86, 0.748, 8.17], [10.002, 0.416, 9.572], [5.023, 2.372, 0.202], [2.609, 8.336, 8.865], [6.713, 7.618, 8.977], [0.976, 10.243, 8.986], [8.169, 6.082, 7.865], [0.12, 2.225, 7.093], [9.871, 5.668, 9.713], [7.841, 9.079, 5.694], [9.894, 0.046, 6.353], [0.998, 7.565, 5.77], [8.053, 7.375, 9.833], [9.896, 4.491, 0.124], [5.41, 1.419, 7.234], [2.062, 4.654, 10.111], [7.693, 7.068, 1.009], [1.051, 9.154, 2.377], [9.027, 9.771, 10.001], [9.7, 3.51, 3.111], [6.779, 10.017, 5.947], [0.655, 6.545, 9.57], [1.566, 6.352, 5.427], [9.254, 9.141, 5.99], [4.208, 0.657, 6.872], [9.369, 1.223, 6.833], [2.405, 2.077, 1.186], [8.461, 3.853, 0.194], [3.459, 10.115, 1.334], [3.492, 9.228, 8.294], [8.866, 7.024, 5.056], [8.485, 2.299, 0.048]], "H": [[9.114, 9.983, 3.472], [1.51, 6.658, 3.276], [9.617, 4.535, 5.924], [3.798, 0.061, 0.322], [0.665, 0.051, 6.196], [0.044, 3.748, 3.985], [0.696, 6.494, 1.726], [3.41, 9.79, 5.254], [9.131, 6.601, 4.073], [8.069, 4.16, 9.508], [4.509, 7.459, 6.281], [2.425, 6.079, 1.895], [1.639, 8.33, 6.214], [9.586, 4.469, 2.596], [5.444, 1.651, 8.301], [10.185, 3.253, 6.849], [0.182, 8.749, 2.888], [4.498, 8.89, 8.058], [0.866, 5.627, 4.999], [8.624, 7.116, 1.601], [7.334, 1.205, 4.088], [6.481, 8.67, 8.785], [2.057, 2.84, 7.539], [3.236, 6.499, 8.007], [0.147, 2.473, 9.566], [7.848, 2.497, 7.661]], "N": [[5.391, 4.175, 7.708], [7.009, 5.002, 5.618], [4.426, 6.454, 6.404], [5.552, 3.032, 4.702], [3.427, 3.897, 5.7], [6.615, 5.024, 2.781], [4.132, 5.519, 3.849], [5.726, 5.313, 10.285]], "Si": [[5.87, 5.637, 6.831], [7.083, 5.194, 1.103], [5.019, 3.989, 9.432], [4.882, 6.835, 9.916], [6.894, 3.971, 4.192], [5.549, 6.304, 3.327], [4.89, 3.161, 6.33], [3.311, 5.618, 5.392], [8.555, 5.518, 6.147], [3.995, 3.606, 3.909]]}}, "run_times": ["melt and quenches on learned NEPs in LAMMPS, and an anneal on PET-MAD-S 1.6, 6 runs (116 to 118 atoms): 4,502 to 6,259 s each on 4 vCPUs (AMD EPYC).", "r²SCAN+rVV10 relaxation in VASP, 5 runs (116 to 118 atoms): 386 to 597 s each on 16 vCPUs (AMD EPYC, Intel Xeon).", "a step, with no result, 3 runs: 72 to 107 s each on 16 vCPUs (AMD EPYC).", "r²SCAN+rVV10 elastic constants in VASP, 5 runs (116 to 118 atoms): 695 to 1,794 s each on 16 vCPUs (AMD EPYC).", "HSE06 levels in VASP, 3 runs (116 to 118 atoms): 133 to 664 s each on 16 vCPUs (AMD EPYC).", "r²SCAN optical spectrum in VASP, 3 runs (116 to 118 atoms): 218 to 487 s each on 16 vCPUs (AMD EPYC)."]}